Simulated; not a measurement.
{"formula": "TiMoC2", "space_group": "R-3m", "property": "surface energy and work function", "of": {"face": "(1 0 -1 1)", "termination": "half a plane of Ti, with C at 0.65 Å beneath it as cut"}, "method": {"name": "r²SCAN on a slab", "program": "dft", "known_error": "In our r²SCAN tests, work functions were 0.2 eV too low on average and up to 0.7 (37 faces of 16 crystals), and five elements' mean surface energies within 21% of measurement; compounds' are untested."}, "notes": ["The surface stress is rough: in our test on one face of a metal, it went from 0.8 to 1.9 N/m with the mesh and the thickness.", "The cut leaves half of one plane on each side, and a face that ends in a whole plane can have very different values.", "The slab is bare and stoichiometric. A learned potential (PET-OMat) chose its cut and starting positions, from which r²SCAN relaxed it. A reconstruction may have been missed, and no other thickness was tried."], "values": {"surface_energy_J_per_m2": 2.61, "work_function_eV": 2.7, "tensile_surface_stress_averaged_over_directions_N_per_m": -0.6, "outer_atoms_move_out_from_slab_middle_A": {"Ti": -0.15}}, "structure": {"cell": {"a": 3.052, "c": 15.125}, "sites": [["Ti", "3a", 0, 0, 0], ["Mo", "3b", 0, 0, 0.5], ["C", "6c", 0, 0, 0.2511]], "relaxed_in": "r²SCAN", "starting_structure": "a calculated one from the Materials Project", "slab": {"atoms": 48, "thickness_A": 15.6, "surface_cell": {"a": 5.34, "b": 6.1, "gamma": 73.4}}}, "ground_state": {"method": "r²SCAN", "program": "dft", "energy_above_hull_meV_per_atom": 109, "magnetic_order": "none"}, "notes_on_the_results": {"notes": ["The cut breaks 19.2 Ti–C (2.16 Å), 19.2 Ti–Mo (3.08 Å), 19.2 Ti–Ti (3.05 Å), 12.8 Mo–C (2.18 Å) and 12.8 Mo–Mo (3.05 Å) bonds per nm², for the two new faces together.", "Another cut of this face gives 2.86 J/m², as the mean of its two sides.", "Another cut of this face gives 2.53 J/m², as the mean of its two sides.", "The remaining notes are on the crystal's structure and ground state.", "The crystal lies 109 meV per atom above another structure of this formula, one from our own calculations in space group P6_3/mmc."]}, "run_times": {"this_property": ["The learned potential PET-OMat, first guess at the structure, which DFT may not use (4 atoms): 8 s on 4 vCPUs (Intel Xeon).", "The learned potential PET-OMat, screening and relaxations of candidate slabs, 3 runs (at most 112 atoms): from 25 s (1 face) to 75 s (12 faces) on 16 vCPUs (AMD EPYC), summing to 2.5 min.", "r²SCAN relaxation in a fixed cell (28 atoms, 72 k-points, cell with vacuum, 6 steps): 4 s on one H100 GPU.", "r²SCAN single point (28 atoms, 162 k-points, cell with vacuum): 3 s on one H100 GPU.", "r²SCAN single point (4 atoms, 4,860 k-points): 29 s on 4 vCPUs (Intel Xeon 6975P-C).", "r²SCAN relaxation in a fixed cell, 4 runs (cell with vacuum): from 24 s (24 atoms, 84 k-points, 5 steps) to 2.6 min (24 atoms, 84 k-points, 6 steps) on 16 vCPUs, summing to 6.3 min.", "r²SCAN single point, 6 runs: from 16 s (24 atoms, 198 k-points, cell with vacuum) to 2.3 min (48 atoms, 99 k-points, cell with vacuum) on 16 vCPUs, summing to 5.5 min.", "r²SCAN single point (4 atoms, 4,950 k-points): 42 s on 4 vCPUs (Intel Xeon).", "Together these used 3.9 vCPU-hours and 7 s of an H100.", "These runs were for 5 cuts of its faces together."]}}